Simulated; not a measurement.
{"formula": "Na3USn2S6", "space_group": "C2/m", "property": "altermagnetism and spin splitting", "method": {"name": "r²SCAN", "program": "dft", "known_error": "Its classing of a given order agreed with a second analysis for all 137 antiferromagnets in our tests, so it is as sure as the calculated order and structure."}, "notes": ["These values belong to the calculated collinear order, which may well not be the real one, and another order would have others.", "The values leave out spin–orbit coupling.", "The remaining notes are on the crystal's structure and ground state.", "A partly filled 5f shell has several states in r²SCAN, and a calculation can end in one that is up to 0.1 eV per atom above the lowest, with another gap and another ranking of the magnetic orders.", "The moments on uranium are the spins alone, without the orbital moment, which opposes the spin and is usually as large or larger. The real moments on uranium, and their order, may be quite different, or they may vanish.", "r²SCAN puts the filled 5f levels of uranium too high and the empty ones too low, so the real gap may be much wider than r²SCAN's.", "With spin–orbit coupling a gap in r²SCAN is usually too narrow, so it needn't be nearer the real one than the gap without.", "r²SCAN can choose the wrong magnetic order, or give one to a crystal that really has none."], "values": {"is_altermagnet": false, "largest_spin_moment_within_a_sphere_μB": 1.25}, "structure": {"cell": {"a": 7.119, "b": 12.343, "c": 6.885, "beta": 110.37}, "sites": [["Na", "2a", 0, 0, 0], ["Na", "4g", 0, 0.3279, 0], ["U", "2d", 0, 0.5, 0.5], ["Sn", "4h", 0, 0.1654, 0.5], ["S", "4i", 0.2672, 0, 0.7255], ["S", "8j", 0.2314, 0.3457, 0.73]], "relaxed_in": "r²SCAN", "starting_structure": "a calculated one from the Alexandria database"}, "ground_state": {"method": "r²SCAN", "program": "dft", "energy_above_hull_meV_per_atom": 26, "magnetic_order": "antiferromagnetic"}, "notes_on_the_results": {"notes": ["In the calculated order, spins are parallel out to 6.88 Å, and opposed in 2/3 of the U–U pairs at 7.12 Å and in all at 8.00 Å. The real crystal's pattern can be another.", "It isn't an altermagnet, since a translation takes one spin's atoms to the other's, which makes the two spins' bands the same at every k-point. None of the orders that were searched is one."]}}